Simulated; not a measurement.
{"formula": "RbClO3", "space_group": "R3m", "property": "lattice thermal conductivity", "of": {"temperature_K": 300}, "method": {"name": "the phonons' Boltzmann equation with three-phonon, four-phonon and isotope scattering, and wave-like tunnelling between branches, on forces from r²SCAN", "program": "The DFT code, phono3py 4.13 and FourPhonon 1.3, with our own scripts for the force constants", "known_error": "In our tests near 300 K, some in PBEsol, crystals that were too anharmonic for this method or had imaginary modes came out at 0.3 to 4 times the measured value."}, "notes": ["Wavevectors q are in the reciprocal axes of the conventional cell.", "The remaining notes are on the crystal's structure and ground state.", "The gap in r²SCAN is typically 20 to 30% too narrow, by our tests."], "caution": "Some of these results are doubtful; see the notes after them.", "values": {"conductivity_W_per_m_K": null}, "structure": {"cell": {"a": 6.077, "c": 8.113}, "sites": [["Rb", "3a", 0, 0, 0], ["Cl", "3a", 0, 0, 0.4665], ["O", "9b", 0.1314, 0.8686, 0.3961]], "relaxed_in": "r²SCAN", "starting_structure": "a measured one from the Crystallography Open Database"}, "ground_state": {"method": "r²SCAN", "program": "dft", "energy_above_hull_meV_per_atom": 97, "magnetic_order": "none"}, "notes_on_the_results": {"notes": ["The conductivity isn't settled, since the calculation gives its phonons a mean width of 16.7% of their frequencies, counting none as over 100%, which is too wide for the method, whose limit is 8%. That width may be the method's error, since the crystal has stiff bonds, with phonons up to 1019 cm⁻¹, and where such bonds swing, as in a molecular ion, this method can overstate four-phonon scattering. Without four-phonon scattering, whose calculated rates are unsure once they are so high, the mean width would be 3.5%. The fitted force constants give no imaginary phonon.", "The solution itself came to 0.70 W/(m K), as a mean over directions. That and the figures below may be far off, and count as no values. In our tests, crystals that were too anharmonic mostly came out at 0.4 to 0.9 times their measured conductivities, but CuI at 4 times. The force constants were fitted to the forces in 166 randomly displaced supercells, with Born charges found by perturbation theory with r²SCAN.", "By direction, the solution came to 0.78 W/(m K) in the plane of a and b, and 0.53 along c.", "The heat capacity is 1.80 MJ/(m³ K). In displacements as large as classical thermal motion's, the cubic forces are 15% of the harmonic ones. The strongest bonds set that figure, which says little of a loosely held atom. Over all the modes, most of which carry little heat, the phonons' widths are on average 16.7% of their frequencies, and would be 3.5% without four-phonon scattering. Four-phonon collisions make 30% of the scattering of those that carry the heat.", "Half of the heat is carried by phonons below 41 cm⁻¹, and nine tenths below 87, in a spectrum that reaches 1019 and whose widest gap runs from 155 to 477. Half is carried by free paths of over 4.1 nm, in modes that hold 1.7% of the heat capacity. Half is carried by phonons that are faster than 1.8 km/s, and half by those that live longer than 2.0 ps. These medians follow whichever modes still carry the heat, so more scattering can raise them.", "By frequency, in steps of 20 cm⁻¹ from zero, the shares of the heat are 20, 29, 27, 13, 5 and 3%, with 4% above 120. By branch, counted from the lowest at each wavevector, the first 6 carry 25, 30, 34, 4, 2 and 2%, and the other 9 together 4%.", "These are the 8 modes with the largest shares of the heat on this mesh of 2,541 wavevectors, each with its number of equivalent wavevectors, its frequency, speed and lifetime, and their joint share: branch 3 at q = (0, 0, 1/7), ×2, 17 cm⁻¹, 2.8 km/s, 24 ps, 3.1%; branch 3 at q = (1/11, 0, 0), ×6, 20 cm⁻¹, 3.4 km/s, 6.1 ps, 3.0%; branch 3 at q = (1/11, 0, 1/7), ×6, 27 cm⁻¹, 3.2 km/s, 7.2 ps, 2.9%; branch 2 at q = (1/11, 0, 0), ×6, 11 cm⁻¹, 2.0 km/s, 16 ps, 2.8%; branch 3 at q = (0, 1/11, 1/7), ×6, 29 cm⁻¹, 3.4 km/s, 4.2 ps, 1.8%; branch 3 at q = (1/11, 1/11, 1/7), ×12, 39 cm⁻¹, 3.2 km/s, 2.7 ps, 1.7%; branch 2 at q = (0, 1/11, 1/7), ×6, 13 cm⁻¹, 1.6 km/s, 16 ps, 1.6%; branch 1 at q = (1/11, 0, 0), ×6, 10 cm⁻¹, 2.1 km/s, 7.7 ps, 1.4%. The modes nearest Γ also stand for the longer waves that the mesh misses, so their shares, and those of the lowest frequencies, depend on the mesh. The four-phonon rates are sampled at random, so the lifetime and share of a mode that is scattered mostly that way can be far off.", "It would be 46% higher without four-phonon scattering, 1% higher with one isotope of each element, and the same by relaxation times, which treat every collision as resisting the flow. Tunnelling between modes gives 33% of it, or 0.23 W/(m K), which is left out of the shares of the heat above. Our own correction for the longest sound waves, which phono3py's mesh samples poorly, gives 6% of the conductivity. In grains of 100 nm, whose walls scatter every phonon, it is 0.66 W/(m K), or 94% as much. That includes 0.23 W/(m K) of tunnelling, which was calculated again with the walls' scattering added to the modes' widths. Of the heat in those grains, tunnelling aside, half is carried below 43 cm⁻¹ and nine tenths below 88, and the lowest three branches carry 88%. With tunnelling, the conductivity within such a grain is 0.75 W/(m K) along a, 0.75 along b and 0.47 along c. Tunnelling isn't calculated again for the mean values without four-phonon scattering and with one isotope of each element, but is held at 0.23 W/(m K).", "By the fitted force constants, the lowest optical mode at Γ is 79 cm⁻¹, moving the atoms mostly along c, with 49% of its kinetic energy on Rb, 29% on O and 21% on Cl; and the lowest mode of the waves that double the cell, at q = (0, 1/2, 1), is 49 cm⁻¹, with 77% of its kinetic energy on Rb and 15% on O. A mode can be low because its atoms are heavy, so these shares needn't show which atom is held most loosely.", "At 300 K its phonons are strongly damped. Heat then also shifts their frequencies, which is left out, and can change the value by a third or more. The widths and the four-phonon share may be too high, and the conductivity too low, since the crystal has stiff bonds, with phonons up to 1019 cm⁻¹, and where such bonds swing, as in a molecular ion, this method can overstate four-phonon scattering.", "A separate calculation of its harmonic spectrum, by frozen waves, found no imaginary mode at its own wavevectors.", "The remaining notes are on the crystal's structure and ground state.", "Learned potentials relaxed some other structures of this formula and put them higher, and DFT didn't calculate them, so one may still be lower."]}, "run_times": {"this_property": ["Drawing of randomly displaced supercells: 1 s on 4 vCPUs (AMD EPYC).", "r²SCAN single point, 170 runs: from 5 s (20 atoms, 2×2×2 k-mesh) to 24 s (30 atoms, 18 k-points) on 4 vCPUs (AMD EPYC), summing to 26 min.", "r²SCAN DFPT permittivity and Born charges with their ground state (5 atoms, 108 k-points, further k-points of its own for the field's response): 7 s on 4 vCPUs (AMD EPYC).", "phono3py and FourPhonon, phonon Boltzmann transport with three-phonon scattering and randomly sampled four-phonon processes, after a fit of force constants to given forces (5 atoms, 2,541 three-phonon q-points): 3.6 min on 16 vCPUs (AMD EPYC).", "Together these used 2.7 vCPU-hours."]}}